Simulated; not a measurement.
{"formula": "Ag2BeSnS4", "space_group": "I-4", "property": "point defect", "of": {"defect": "Sn on Ag's site", "site": ["Ag", "2c", 0, 0.5, 0.25]}, "method": {"name": "HSE06 supercell at one k-point, with the atoms held where r²SCAN left them after a search in PBEsol, and corrected for its size", "program": "VASP 6.6.1, with our DFT code for the band gap and the permittivities, and pydefect 0.10.1 for the correction"}, "notes": ["Only the nearest neighbours are listed, so longer bonds may be left out.", "The remaining notes are on the crystal's structure and ground state.", "r²SCAN puts Cu's and Ag's filled d levels too high, so such a compound's gap is typically 0.6 to 1.1 eV too narrow, and can close."], "caution": "Some of these results are doubtful; see the notes after them.", "structure": {"cell": {"a": 5.734, "c": 10.32}, "sites": [["Ag", "2a", 0, 0, 0], ["Ag", "2c", 0, 0.5, 0.25], ["Be", "2b", 0, 0, 0.5], ["Sn", "2d", 0, 0.5, 0.75], ["S", "8g", 0.2079, 0.2273, 0.6133]], "relaxed_in": "r²SCAN", "starting_structure": "a calculated one from the Alexandria database"}, "values": {"host_band_gap_eV": 2.08, "stable_charges": [3, 2, 1, -1], "transition_levels": [{"charges": "+3/+2", "above_valence_band_eV": 0.22, "below_conduction_band_eV": 1.85}, {"charges": "+2/+1", "above_valence_band_eV": 0.34, "below_conduction_band_eV": 1.73}, {"charges": "+1/-1", "above_valence_band_eV": 1.9, "below_conduction_band_eV": 0.17}]}, "ground_state": {"method": "r²SCAN", "program": "our DFT code", "energy_above_hull_meV_per_atom": 2, "magnetic_order": "none"}, "notes_on_the_results": {"notes": ["Charges from +3 to −1 were calculated, in a supercell of 48 atoms whose images lie 10.4 Å apart. There, at one mean-value k-point, away from Γ, VASP relaxed 21 defect structures with PBEsol, and then, with r²SCAN, the best at each charge that the defect held. A relaxation stops, often at its first step in the second functional, once it is predicted to gain under 4 meV more in the first or 8 meV in the second, and that gain is counted. One that runs out of steps may have up to 50 meV left. The size correction (after Kumagai and Oba) uses a static permittivity of 9.5 to 9.7 by axis. Of two sites it is on the one that is lowest at a charge of +3, by 0.13 eV in PBEsol. Its other charges were started only there, and on another site its levels may differ.", "VASP then ran HSE06 on five of the defect's structures and on the perfect cell, with the atoms held. Those are the states that were stable in r²SCAN or might become so, and the hybrid hasn't tested any other charge. The valence-band top is the perfect cell's highest level, moved by r²SCAN's step from its k-point to the true top, and the gap of 2.1 eV is HSE06's by our DFT code. These values leave out spin–orbit coupling, which hardly changes the ground state's gap.", "As the Fermi level rises through the gap, the defect's charge goes from +3 to +2, then +1, then −1. (+3/+2) lies 0.22 eV above the valence-band top and 1.85 eV below the conduction-band bottom. (+2/+1) lies 0.34 eV above the valence-band top and 1.73 eV below the conduction-band bottom. (+1/−1) lies 1.90 eV above the valence-band top and 0.17 eV below the conduction-band bottom. It takes more than one electron at once (negative U), and there the charge 0 lies 0.14 eV higher by a hydrogen-like estimate.", "Counting from the valence-band top, the study from r²SCAN's energies, in the same gap, has (+3/+2) at 0.20 eV; (+2/+1) at 0.39 eV; (+1/−1) at 1.79 eV.", "At a charge of +3, it has 4 S at 2.48 Å, where Ag had 4 S at 2.55 Å. At a charge of +2, with one unpaired electron and 88% of the atoms' spin on one Sn and four S, it has 4 S at 2.62 Å, where Ag had 4 S at 2.55 Å. At a charge of +1, it has 4 S at 2.71 to 2.75 Å, where Ag had 4 S at 2.55 Å. At a charge of −1, it has 4 S at 2.64 to 2.89 Å and 1 Sn at 3.12 Å, where Ag had 4 S at 2.55 Å, and lies 0.6 Å off the site, and one S atom has moved 1.3 Å off its site.", "At a charge of −1 at least one starting structure didn't settle, or rearranged the whole cell, and is left out. That near the valence-band top, and at so high a charge, (+3/+2) may not lie in the gap at all, given the error of the correction for the cell's size.", "The charge +2 is stable by only 0.06 eV, which is within this method's error, so it may not be stable at all."], "on_the_method": {"known_error": "This sort of defect wasn't checked systematically, but donors' levels deeper than 0.1 eV were 0.3 eV from measured ones on average, and anion vacancies' 0.5 eV."}}, "run_times": {"this_property": ["Our DFT code, r²SCAN single point (8 atoms, 4×4×4 k-mesh): 7 s on 4 vCPUs (AMD EPYC).", "Our DFT code, HSE06 single point with band energies (8 atoms, 5×5×5 k-mesh, bands at 3 k-points): 65 s on 16 vCPUs (AMD EPYC).", "Our DFT code, r²SCAN single point with band energies (8 atoms, 5×5×5 k-mesh, bands at 4 k-points): 8 s on 4 vCPUs (AMD EPYC).", "Our DFT code, r²SCAN DFPT Γ-point phonons, permittivity and Born charges with their ground state (8 atoms, 128 k-points, further k-points of its own for the field's response): 47 s on 16 vCPUs (AMD EPYC).", "pydefect, finite-size charge corrections, 26 runs: 2 to 3 s each on 4 vCPUs (AMD EPYC), summing to 57 s.", "Its runs, timed or not, include those on the perfect crystal, and the semilocal search for the defect's structures."]}}